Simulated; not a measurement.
{"formula": "BaSc4O6", "space_group": "Cmcm", "property": "Bader charges", "method": {"name": "r²SCAN, with Bader's analysis of the density", "program": "our DFT code", "known_error": "In our tests on over 100 crystals, our DFT code's and VASP's mean charges of an element differed by 0.01 e in the median, and by about 0.3 e at most, in perchlorates, where our DFT code's match a calculation with all the electrons."}, "notes": ["Sites are numbered by element in the order of the structure's list, and are given only where an element's atoms differ by 0.05 e or more.", "A Bader charge is not an oxidation state: in a salt it's usually smaller, and in an alloy it also counts how the atoms share the space.", "Our own script averages the atoms' charges, and gives any maximum of the density on a bond between two like atoms of a non-metal or metalloid to those atoms.", "Electrons between the atoms, as in an electride, count as an atom's unless the density has a maximum there."], "structure": {"cell": {"a": 3.21, "b": 10.545, "c": 16.389}, "sites": [["Ba", "4c", 0, 0.1551, 0.25], ["Sc", "8f", 0, 0.099, 0.6296], ["Sc", "8f", 0, 0.3634, 0.5409], ["O", "4a", 0, 0, 0], ["O", "4c", 0, 0.851, 0.25], ["O", "8f", 0, 0.2716, 0.0829], ["O", "8f", 0, 0.4709, 0.6457]], "relaxed_in": "r²SCAN", "starting_structure": "a calculated one from the Alexandria database"}, "values": {"mean_charges_e": {"Ba": 1.47, "Sc": 1.85, "O": -1.48}, "charges_of_unlike_sites_e": {"Sc1": 1.92, "Sc2": 1.78, "O1": -1.54, "O2": -1.39, "O3": -1.55, "O4": -1.42}, "mean_basin_volumes_Å3": {"Ba": 20.6, "Sc": 9.3, "O": 13.5}}, "ground_state": {"method": "r²SCAN", "program": "our DFT code", "energy_above_hull_meV_per_atom": 139, "magnetic_order": "none"}, "run_times": {"this_property": ["Our DFT code, r²SCAN single point with Bader charges (22 atoms, 300 k-points): 27 s on 16 vCPUs (Intel Xeon)."]}}